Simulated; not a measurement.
{"formula": "MgCuSn", "space_group": "P-62m", "property": "relaxed structure and formation energy", "method": {"name": "r²SCAN", "program": "dft", "known_error": "On alloys and other crystals with few anions or none in our tests, it missed measured formation enthalpies by 0.05 eV per atom and volumes by 1.5% on average. Its competing phases and elements may have used any of our builds. Put on one zero, their energies agreed within 0.13 meV per atom in nine of ten, but about one magnetic run in fifty ended in another state."}, "notes": ["A learned potential took the relaxation's first steps, and DFT finished it. No distortion of lower symmetry was looked for, except any that an order of spins or orbitals brings, so the crystal may be unstable against one.", "The values with spin–orbit coupling rest on a further run, with no atom moved. All the others leave it out.", "The hull is built from a list of measured and predicted phases of these elements, in the same method. Most of those were relaxed by a learned potential and then loosely by DFT, which in a few left the potential's cell as it was.", "In our tests the cohesive energies of 22 transition metals missed by 0.4 eV per atom on average, and a compound carries its elements' errors in proportion.", "The states at the Fermi level are averaged over about 0.1 eV.", "A label such as Cu1 counts that element's sites, in the structure's order.", "The formation energy is relative to hcp Mg, fcc Cu and grey Sn.", "r²SCAN puts grey tin, the reference for Sn, about 0.1 eV per atom too far below white tin, the metal (against the real difference in Mehl et al., arXiv:2010.07168). So a metal's formation energy can be about 0.1 eV too high for each Sn atom, as our fit to measured intermetallics also finds, with a wide scatter. That changes its energy above the hull only where elemental Sn is a competing phase."], "values": {"formation_energy_eV_per_atom": -0.079, "energy_above_hull_meV_per_atom": 110, "cohesive_energy_eV_per_atom": 3.03, "band_gap_eV": 0.0, "states_at_fermi_level_per_eV_per_atom": 0.28, "unenhanced_sommerfeld_coefficient_mJ_per_K2_per_mol_of_atoms": 0.67, "density_g_per_cm3": 6.16, "volume_Å3_per_atom": 18.57, "magnetic_order": "none", "formation_energy_with_spin_orbit_eV_per_atom": -0.078, "band_gap_with_spin_orbit_eV": 0.0, "states_at_fermi_level_with_spin_orbit_per_eV_per_atom": 0.28, "dimensions_of_bonding": 3, "is_polar": false, "nearest_neighbours_Å": {"Cu–Sn": 2.65, "Mg–Cu": 2.81}, "neighbours": {"Mg": "5 Cu (1 at 2.81 and 4 at 2.90 Å) and 6 Sn (2 at 3.05 and 4 at 3.10 Å)", "Cu1": "6 Sn at 2.73 Å and 3 Mg at 2.81 Å", "Cu2": "3 Sn at 2.65 Å and 6 Mg at 2.90 Å", "Sn": "4 Cu (2 at 2.65 and 2 at 2.73 Å) and 6 Mg (2 at 3.05 and 4 at 3.10 Å)"}, "shortest_distances_of_other_pairs_Å": {"Sn–Sn": 3.56, "Mg–Mg": 3.6, "Cu–Cu": 3.6}, "lowest_mixture_of_other_formulas": [{"formula": "MgCu4Sn", "space_group": "F-43m", "share_of_atoms": 0.5, "formation_energy_eV_per_atom": -0.118, "structure_is_from": "the Materials Project"}, {"formula": "Mg2Sn", "space_group": "Fm-3m", "share_of_atoms": 0.375, "formation_energy_eV_per_atom": -0.26, "structure_is_from": "the Materials Project"}, {"formula": "Sn", "share_of_atoms": 0.125}], "energy_above_that_mixture_meV_per_atom": 78}, "measured": ["Measured on MgCuSn (F-43m): volume 20.09 Å³/atom (diffraction)."], "structure": {"cell": {"a": 7.319, "c": 3.603}, "sites": [["Mg", "3f", 0.3838, 0, 0], ["Cu", "1a", 0, 0, 0], ["Cu", "2d", "1/3", "2/3", 0.5], ["Sn", "3g", 0.7194, 0, 0.5]], "relaxed_in": "r²SCAN", "before_relaxation": {"source": "a calculated one from the Open Quantum Materials Database", "space_group": "P-62m", "cell": {"a": 7.188, "c": 3.848}, "sites": [["Mg", "3f", 0.3958, 0, 0], ["Cu", "1a", 0, 0, 0], ["Cu", "2d", "1/3", "2/3", 0.5], ["Sn", "3g", 0.7301, 0, 0.5]]}}, "notes_on_the_results": {"notes": ["The crystal lies 110 meV per atom above another structure of this formula, one from the Materials Project in space group F-43m. That structure has a formation energy of −0.189 eV per atom and 19.7 Å³ per atom, and is listed with 3 atoms in its primitive cell. On its own mesh of k-points, that structure's gap is zero in r²SCAN.", "No lower state came from starting with parallel spins."]}, "run_times": {"relaxation_and_ground_state": ["The learned potential PET-MAD, first guess at the structure, which DFT may not use (9 atoms): 19 s on 4 vCPUs (AMD EPYC).", "r²SCAN single point, 5 runs (9 atoms): from 11 s (96 k-points, spin-polarised) to 24 s (686 k-points) on 4 vCPUs (Intel Xeon), summing to 86 s.", "r²SCAN relaxation (9 atoms, 250 k-points, 8 steps): 31 s on 4 vCPUs (Intel Xeon).", "r²SCAN relaxation (9 atoms, 686 k-points, 7 steps): 23 s on 16 vCPUs (Intel Xeon).", "r²SCAN single point with band energies (9 atoms, 297 k-points, bands at 132 k-points): 15 s on 16 vCPUs (Intel Xeon).", "r²SCAN single point with density of states (9 atoms, 128 k-points, 1,024-point k-mesh for the density of states): 26 s on 4 vCPUs (Intel Xeon).", "r²SCAN+SOC single point with density of states (9 atoms, 128 k-points, 1,024-point k-mesh for the density of states): 56 s on 16 vCPUs (Intel Xeon).", "Together these used 36 vCPU-minutes."]}}